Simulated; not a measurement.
{"formula": "C12H8CoN2O6", "space_group": "C2/c", "property": "one free layer's structure and bands, and the energy to peel it off the crystal", "method": {"name": "r²SCAN+rVV10, with HSE06 for the gap that is marked so", "program": "dft", "known_error": "Layers with moments or a Hubbard U are all but untested against measurement, and in our tests of r²SCAN+rVV10 on others its exfoliation energies lay within the wide scatter of measurements for three crystals and 35% under the one measurement for a fourth, the gaps of 11 monolayers were on average a fifth narrower than tunnelling spectra give on a substrate (which itself narrows them), and the ionisation energies of three dichalcogenides were within 0.15 eV of the usual values on a substrate, so that with the narrow gaps their affinities came out 0.4 to 0.6 eV too large, while wide-gap BN's ionisation energy was 1.5 eV too small. Those tests were all without HSE06."}, "notes": ["The gap is called direct or indirect in the zone of the layer's magnetic cell.", "Here k is in the reciprocal vectors of the layer's cell.", "The layer's values leave out spin–orbit coupling.", "The free layer keeps the order of spins that it has within the crystal, and no other was tried.", "The shortest contact between the crystal's layers is H–O.", "The layer was relaxed with about 14 Å of vacuum between its images, keeping its symmetry, and wasn't tested for distortions or unstable vibrations. Its cell is converged to about 0.3% by its stress, with any steps made between relaxations in fixed cells.", "The space group and the ground state are the bulk crystal's, as are the sizes of the errors in the later notes, though their warnings about the method hold for the layer too.", "The remaining notes are on the crystal's structure and ground state.", "Without a U, the gap in r²SCAN+rVV10 of a compound with moments on an open d shell can be several times too narrow.", "r²SCAN+rVV10 can choose the wrong magnetic order, or give one to a crystal that really has none."], "caution": "Some of these results are doubtful; see the notes after them.", "values": {"exfoliation_energy_meV_per_Å2": 25.7, "exfoliation_energy_meV_per_atom": 47, "layer_band_gap_eV": 0.7, "layer_gap_is_direct": null, "layer_least_direct_gap_eV": 0.7, "layer_least_direct_gap_at": "Γ", "layer_band_gap_hse06_eV": 2.02, "layer_ionisation_energy_eV": 4.2, "layer_electron_affinity_eV": 3.5, "layer_magnetic_order": "antiferromagnetic", "layer_thickness_between_outermost_nuclei_Å": 4.57, "layer_strain_when_freed_percent": -0.5, "layer_spacing_in_the_crystal_Å": 5.32, "shortest_contact_between_layers_Å": 2.16}, "structure": {"free_layer": {"layer_group_in_its_standard_setting": "p2/b11", "cell": {"a": 10.835, "b": 19.407, "gamma": 90.0}, "columns": ["element", "x", "y", "height_Å", "moment_within_its_sphere_μB"], "atoms": [["N", 0.0042, 0.6116, -0.335, 0.01], ["N", 0.4958, 0.1116, -0.335, -0.01], ["N", 0.5042, 0.6116, -0.335, -0.01], ["N", 0.9958, 0.1116, -0.335, 0.01], ["N", 0.0042, 0.8884, 0.335, 0.01], ["N", 0.4958, 0.3884, 0.335, -0.01], ["N", 0.5042, 0.8884, 0.335, -0.01], ["N", 0.9958, 0.3884, 0.335, 0.01], ["H", 0.0473, 0.129, -2.283, 0.0], ["H", 0.4527, 0.629, -2.283, 0.0], ["H", 0.5473, 0.129, -2.283, 0.0], ["H", 0.9527, 0.629, -2.283, 0.0], ["H", 0.2299, 0.0522, -2.144, 0.0], ["H", 0.2701, 0.5522, -2.144, 0.0], ["H", 0.7299, 0.0522, -2.144, 0.0], ["H", 0.7701, 0.5522, -2.144, 0.0], ["H", 0.1375, 0.4806, -2.005, 0.0], ["H", 0.3625, 0.9806, -2.005, 0.0], ["H", 0.6374, 0.4806, -2.005, 0.0], ["H", 0.8626, 0.9806, -2.005, 0.0], ["H", 0.0396, 0.9014, -1.664, 0.0], ["H", 0.4604, 0.4014, -1.664, 0.0], ["H", 0.5396, 0.9014, -1.664, 0.0], ["H", 0.9604, 0.4014, -1.664, 0.0], ["H", 0.0396, 0.5986, 1.664, 0.0], ["H", 0.4604, 0.0986, 1.664, 0.0], ["H", 0.5396, 0.5986, 1.664, 0.0], ["H", 0.9604, 0.0986, 1.664, 0.0], ["H", 0.1375, 0.0194, 2.005, 0.0], ["H", 0.3625, 0.5194, 2.005, 0.0], ["H", 0.6374, 0.0194, 2.005, 0.0], ["H", 0.8626, 0.5194, 2.005, 0.0], ["H", 0.2299, 0.4478, 2.144, 0.0], ["H", 0.2701, 0.9478, 2.144, 0.0], ["H", 0.7299, 0.4478, 2.144, 0.0], ["H", 0.7701, 0.9478, 2.144, 0.0], ["H", 0.0473, 0.371, 2.283, 0.0], ["H", 0.4527, 0.871, 2.283, 0.0], ["H", 0.5473, 0.371, 2.283, 0.0], ["H", 0.9527, 0.871, 2.283, 0.0], ["Co", 0.0971, 0.75, 0.0, -2.48], ["Co", 0.4029, 0.25, 0.0, 2.48], ["Co", 0.5971, 0.75, 0.0, 2.48], ["Co", 0.9029, 0.25, 0.0, -2.48], ["C", 0.0724, 0.1011, -1.389, -0.01], ["C", 0.4276, 0.6011, -1.389, 0.01], ["C", 0.5724, 0.1011, -1.389, 0.01], ["C", 0.9276, 0.6011, -1.389, -0.01], ["C", 0.1723, 0.0582, -1.271, 0.01], ["C", 0.3277, 0.5582, -1.271, -0.01], ["C", 0.6723, 0.0582, -1.271, -0.01], ["C", 0.8277, 0.5582, -1.271, 0.01], ["C", 0.1219, 0.4594, -1.02, 0.01], ["C", 0.3781, 0.9594, -1.02, -0.01], ["C", 0.6219, 0.4594, -1.02, -0.01], ["C", 0.8781, 0.9594, -1.02, 0.01], ["C", 0.0229, 0.4162, -0.874, -0.01], ["C", 0.4771, 0.9162, -0.874, 0.01], ["C", 0.5229, 0.4162, -0.874, 0.01], ["C", 0.9771, 0.9162, -0.874, -0.01], ["C", 0.1543, 0.259, -0.754, 0.0], ["C", 0.3457, 0.759, -0.754, 0.0], ["C", 0.6543, 0.259, -0.754, 0.0], ["C", 0.8457, 0.759, -0.754, 0.0], ["C", 0.199, 0.0243, -0.063, -0.02], ["C", 0.301, 0.5243, -0.063, 0.02], ["C", 0.699, 0.0243, -0.063, 0.02], ["C", 0.801, 0.5243, -0.063, -0.02], ["C", 0.199, 0.4757, 0.063, -0.02], ["C", 0.301, 0.9757, 0.063, 0.02], ["C", 0.699, 0.4757, 0.063, 0.02], ["C", 0.801, 0.9757, 0.063, -0.02], ["C", 0.1543, 0.241, 0.754, 0.0], ["C", 0.3457, 0.741, 0.754, 0.0], ["C", 0.6543, 0.241, 0.754, 0.0], ["C", 0.8457, 0.741, 0.754, 0.0], ["C", 0.0229, 0.0838, 0.874, -0.01], ["C", 0.4771, 0.5838, 0.874, 0.01], ["C", 0.5229, 0.0838, 0.874, 0.01], ["C", 0.9771, 0.5838, 0.874, -0.01], ["C", 0.1219, 0.0406, 1.02, 0.01], ["C", 0.3781, 0.5406, 1.02, -0.01], ["C", 0.6219, 0.0406, 1.02, -0.01], ["C", 0.8781, 0.5406, 1.02, 0.01], ["C", 0.1723, 0.4418, 1.271, 0.01], ["C", 0.3277, 0.9418, 1.271, -0.01], ["C", 0.6723, 0.4418, 1.271, -0.01], ["C", 0.8277, 0.9418, 1.271, 0.01], ["C", 0.0724, 0.3989, 1.389, -0.01], ["C", 0.4276, 0.8989, 1.389, 0.01], ["C", 0.5724, 0.3989, 1.389, 0.01], ["C", 0.9276, 0.8989, 1.389, -0.01], ["O", 0.2429, 0.7656, -1.308, -0.03], ["O", 0.2571, 0.2656, -1.308, 0.03], ["O", 0.7429, 0.7656, -1.308, 0.03], ["O", 0.7571, 0.2656, -1.308, -0.03], ["O", 0.0498, 0.2655, -1.296, -0.03], ["O", 0.4502, 0.7655, -1.296, 0.03], ["O", 0.5498, 0.2655, -1.296, 0.03], ["O", 0.9502, 0.7655, -1.296, -0.03], ["O", 0.1039, 0.6484, -0.479, 0.0], ["O", 0.3961, 0.1484, -0.479, 0.0], ["O", 0.6039, 0.6484, -0.479, 0.0], ["O", 0.8961, 0.1484, -0.479, 0.0], ["O", 0.1039, 0.8516, 0.479, 0.0], ["O", 0.3961, 0.3516, 0.479, 0.0], ["O", 0.6039, 0.8516, 0.479, 0.0], ["O", 0.8961, 0.3516, 0.479, 0.0], ["O", 0.0498, 0.2345, 1.296, -0.03], ["O", 0.4502, 0.7345, 1.296, 0.03], ["O", 0.5498, 0.2345, 1.296, 0.03], ["O", 0.9502, 0.7345, 1.296, -0.03], ["O", 0.2429, 0.7344, 1.308, -0.03], ["O", 0.2571, 0.2344, 1.308, 0.03], ["O", 0.7429, 0.7344, 1.308, 0.03], ["O", 0.7571, 0.2344, 1.308, -0.03]], "relaxed_in": "r²SCAN+rVV10"}, "bulk_crystal": {"cell": {"a": 13.872, "b": 5.447, "c": 15.014, "beta": 95.16}, "sites": [["N", "8f", 0.1619, 0.2509, 0.3695], ["H", "8f", 0.0691, 0.3268, 0.4655], ["H", "8f", 0.1245, 0.0231, 0.0614], ["H", "8f", 0.1752, 0.305, 0.1351], ["H", "8f", 0.2413, 0.3417, 0.7222], ["Co", "4e", 0, 0.4241, 0.25], ["C", "8f", 0.0273, 0.0802, 0.7075], ["C", "8f", 0.1246, 0.2013, 0.4479], ["C", "8f", 0.1574, 0.0054, 0.4994], ["C", "8f", 0.231, 0.147, 0.9724], ["C", "8f", 0.232, 0.1062, 0.3405], ["C", "8f", 0.2328, 0.4097, 0.1093], ["O", "8f", 0.0473, 0.128, 0.1772], ["O", "8f", 0.0473, 0.2834, 0.6751], ["O", "8f", 0.1308, 0.4434, 0.3223]], "relaxed_in": "r²SCAN+rVV10", "starting_structure": "a measured one from the Crystallography Open Database"}}, "ground_state": {"method": "r²SCAN+rVV10", "program": "dft", "energy_above_hull_meV_per_atom": 314, "magnetic_order": "antiferromagnetic"}, "notes_on_the_results": {"notes": ["The layer's gap comes out indirect, with its valence top at Γ and its conduction bottom at a point near k = (0.17, 0.25), but by under 0.1 eV, too little for the method to settle.", "In HSE06, by the DFT code, at the same positions and without spin–orbit coupling, the layer's gap is 2.02 eV. The crystal's gap in HSE06 is 2.57 eV.", "The cell given is the layer's magnetic one, with 2 times the area of its chemical cell."]}, "run_times": {"this_property": ["r²SCAN+rVV10 single point, 12 runs (116 atoms, spin-polarised): from 86 s to 2.4 min (both of those: 30 k-points) on 16 vCPUs (AMD EPYC), summing to 23 min.", "r²SCAN+rVV10 relaxation in a fixed cell, 7 runs (116 atoms, spin-polarised): from 1.9 min to 3.6 min (both of those: 6 k-points, cell with vacuum, 8 steps) on 16 vCPUs (AMD EPYC), summing to 19 min.", "r²SCAN+rVV10 single point with band energies, 2 runs (116 atoms, 6 k-points, spin-polarised, cell with vacuum): 3.9 min (bands at 25 k-points) and 4.2 min (bands at 35 k-points) on 16 vCPUs (AMD EPYC).", "HSE06 single point with band energies, 2 runs (116 atoms, spin-polarised): 2.5 min (6 k-points, bands at 3 k-points) and 6.0 min (2 k-points, bands at 2 k-points, cell with vacuum) on 32 vCPUs.", "Together these used 18 vCPU-hours."]}}